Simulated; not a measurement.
{"formula": "KSbSe2", "space_group": "P-1", "property": "the gap in a hybrid whose exact exchange follows the crystal's screening at every distance", "method": {"name": "a range-separated dielectric-dependent hybrid, starting from the crystal as relaxed in r²SCAN+rVV10", "program": "dft", "run_in": "DD-RSH-CAM with spin–orbit coupling", "in_general": "DD-RSH-CAM (Chen et al., 2018, Phys. Rev. Materials 2, 073803) has full exact exchange at short range, and at long range a share 1/ε∞, by r²SCAN. Elements beyond Ni bring spin–orbit coupling, except beside some lanthanides. Zero-point motion is omitted. On 37 semiconductors without O or Cu, at measured cells, its mean error was 0.16 eV, and plain HSE06's 0.22. Many oxides' gaps are 0.5 to 1 eV too wide. The DFT code gives the permittivity, the screening and the levels. Our own scripts fit the range, and find the band edges, taking levels between the k-mesh's points from a like hybrid of shorter range."}, "caution": "Some of these results are doubtful; see the notes after them.", "values": {"band_gap_by_DD-RSH-CAM_in_eV": 2.38, "excess_of_the_least_direct_gap_over_the_band_gap_by_DD-RSH-CAM_in_eV": 0.04, "electronic_permittivity_by_r²SCAN": 6.62, "inverse_range_of_the_screening_in_Å⁻¹": 1.16}, "structure": {"cell": {"a": 6.435, "b": 6.435, "c": 12.427, "alpha": 99.34, "beta": 99.13, "gamma": 103.32}, "sites": [["K", "2i", 0.063, 0.3236, 0.1538], ["K", "2i", 0.4125, 0.7244, 0.5868], ["Sb", "2i", 0.0772, 0.1989, 0.65], ["Sb", "2i", 0.4897, 0.7742, 0.087], ["Se", "2i", 0.0681, 0.216, 0.4066], ["Se", "2i", 0.1009, 0.2142, 0.8796], ["Se", "2i", 0.4757, 0.8155, 0.8628], ["Se", "2i", 0.493, 0.2524, 0.6753]], "relaxed_in": "r²SCAN+rVV10", "starting_structure": "a measured one from the Crystallography Open Database"}, "notes_on_the_results": {"notes": ["The DFT code calculated the crystal as relaxed in r²SCAN+rVV10, with no atom moved, and made its orbitals self-consistent in the dielectric-dependent hybrid DD-RSH-CAM. Here its share of exact exchange falls from 100% at short range to 15.1% at long range, and the rest is PBE's. The share is half way down when two electrons are 0.41 Å apart.", "The share at long range is the inverse of the electronic permittivity, which by perturbation theory in r²SCAN is 6.62, the mean of the principal values 5.38, 5.49 and 9.00. One share is a rough description of screening that differs so much by direction.", "The inverse range, μ = 1.16 Å⁻¹, is fitted to the screening, as calculated at 2004 wavevectors in the random-phase approximation on r²SCAN's bands.", "Band gap in DD-RSH-CAM, with spin–orbit coupling: 2.38 eV, indirect, from a point near k = (0, 0.5, −0.17) to a point near k = (−0.48, 0.17, 0.29). The least direct gap is 2.41 eV, at a point near k = (−0.48, 0.46, 0.1). Without the coupling the band gap is 2.42 eV. The change that the coupling makes was found on a coarser k-mesh. Here k is in the reciprocal axes of the conventional cell."]}, "run_times": {"this_calculation": ["r²SCAN DFPT permittivity and Born charges with their ground state (16 atoms, 36 k-points, further k-points of its own for the field's response): 8.1 min on 4 vCPUs (Intel Xeon Platinum 8259CL).", "RPA@r²SCAN dielectric matrix at one q-point with its ground state (16 atoms, 2 k-points, 2,018 empty bands, 150 eV screening cutoff): 84 s on 16 vCPUs (Intel Xeon).", "DD-RSH-CAM single point (16 atoms, 24 k-points): 1.9 min on 32 vCPUs (AMD EPYC).", "DD-RSH-CAM single point (16 atoms, 12 k-points): 2.2 min on 16 vCPUs (AMD EPYC).", "DD-RSH-CAM's screened stand-in single point with band energies (16 atoms, 24 k-points, bands at 9 k-points): 7.2 min on 32 vCPUs (Intel Xeon).", "DD-RSH-CAM's screened stand-in single point with band energies (16 atoms, 12 k-points, bands at 11 k-points): 4.9 min on 16 vCPUs (AMD EPYC).", "r²SCAN+SOC single point with band energies (16 atoms, 18 k-points, with a search for the band edges over many further k-points): 32 s on 16 vCPUs (AMD EPYC).", "DD-RSH-CAM+SOC single point (16 atoms, 12 k-points): 9.4 min on 32 vCPUs (AMD EPYC).", "DD-RSH-CAM's screened stand-in+SOC single point with band energies (16 atoms, 12 k-points, bands at 5 k-points): 18 min on 32 vCPUs (Intel Xeon).", "Together these used 22 vCPU-hours."]}}